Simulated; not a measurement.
{"formula": "KPrS2", "space_group": "R-3m", "property": "band gap under pressure", "method": {"name": "r²SCAN+rVV10, from cells of slightly less and more volume with the shape and atoms relaxed, at 0 K", "program": "our DFT code", "known_error": "In our tests of r²SCAN on nine mostly stiff crystals without moments, the gap's dE/d ln V was on average 1.0 eV from the measured one and its dE/dP 7 meV per GPa, though a soft crystal's error per GPa can be many times that; none of those tests used our PAW files with 4f in the core."}, "notes": ["With 4f held in the core, the band edges are those of the other electrons, and the real crystal may have a 4f level between them.", "The remaining notes are on the crystal's structure and ground state.", "Pr is calculated as trivalent, with its 4f electrons held in the core, so their moment and levels are left out. Its PAW file is pslibrary's, regenerated with an added f projector that was set by agreement with VASP.", "The gap in r²SCAN+rVV10 is usually too narrow, but the 4f levels that are left out, above all Pr's and Tb's, can really lie inside a wide gap, and make the real one narrower still."], "caution": "The crystal's structure or ground state is in some doubt; see the notes after the results.", "structure": {"cell": {"a": 4.206, "c": 21.872}, "sites": [["K", "3a", 0, 0, 0], ["Pr", "3b", 0, 0, 0.5], ["S", "6c", 0, 0, 0.2375]], "relaxed_in": "r²SCAN+rVV10", "starting_structure": "a measured one from the Crystallography Open Database"}, "values": {"gap_slope_with_pressure_meV_per_GPa": -43.9, "gap_slope_with_log_volume_eV": 1.91, "least_direct_gap_slope_with_log_volume_eV": 2.07, "hydrostatic_bulk_modulus_GPa": 43.6}, "ground_state": {"method": "r²SCAN+rVV10", "program": "our DFT code", "energy_above_hull_meV_per_atom": 0, "band_gap_eV": 2.53, "magnetic_order_without_4f_moments": "none"}, "notes_on_the_results": {"notes": ["With 2% less and more volume (steps of 0.02 in ln V), and the shape and atoms relaxed, the pressure changes by +0.91 and −0.83 GPa, which is a bulk modulus of 43.6 GPa. Each 1% of volume changes a by 0.27% and c by 0.46%.", "The r²SCAN+rVV10 gap changes by −39 meV when squeezed and by +37 meV when stretched, so dE/d ln V is 1.91 eV and dE/dP is −43.9 meV per GPa.", "The least direct gap changes by −43 meV when squeezed and by +40 meV when stretched, so its dE/d ln V is 2.07 eV and its dE/dP is −47.6 meV per GPa.", "The remaining notes are on the crystal's structure and ground state.", "Learned potentials relaxed some other structures of this formula and put them higher, and DFT didn't calculate them, so one may still be lower."]}, "run_times": {"this_property": ["Our DFT code, r²SCAN+rVV10 relaxation in a fixed cell, 5 runs (4 atoms, 392 k-points): from 9 s (1 step) to 14 s (3 steps) on 4 vCPUs (AMD EPYC), summing to 54 s.", "Our DFT code, r²SCAN+rVV10 single point with band energies, 3 runs (4 atoms, bands at 39 k-points): from 6 s (108 k-points) to 8 s (100 k-points) on 4 vCPUs (AMD EPYC), summing to 20 s.", "Together these used 4.9 vCPU-minutes."]}}